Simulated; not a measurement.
{"formula": "BiAuOSe", "space_group": "P2_1", "property": "elastic stiffness", "method": {"name": "r²SCAN, from the stresses under strains of about 1% with the atoms relaxed, at 0 K", "program": "dft", "known_error": "In our tests of r²SCAN on semiconductors and insulators without moments, the bulk modulus was typically 6% from the measured one (167 crystals), and the shear modulus 4%, mostly too high (57)."}, "notes": ["The constants are the independent ones, in Voigt's notation, with x along a and y in the plane of a and b.", "The first three moduli are a polycrystal's, as Hill's means of Reuss's and Voigt's bounds, and they give the sound speeds and the Debye temperature. The hydrostatic bulk modulus is a single crystal's, in the limit of zero pressure. The minimum conductivity is Cahill's estimate of what vibrations alone would carry in the same solid fully disordered, at high temperature, and isn't the crystal's.", "An elastically stable crystal can still have unstable vibrations.", "The values leave out spin–orbit coupling.", "The remaining notes are on the crystal's structure and ground state.", "Without spin–orbit coupling, the gap in r²SCAN of a compound of Pb, Bi or Po can be far wider than the real one, as it is in PbTe and Bi₂Te₃.", "With spin–orbit coupling a gap in r²SCAN is usually too narrow, so it needn't be nearer the real one than the gap without."], "caution": "Some of these results are doubtful; see the notes after them.", "structure": {"cell": {"a": 5.781, "b": 5.786, "c": 10.839, "beta": 94.32}, "sites": [["Bi", "2a", -0.0299, 0, 0.1237], ["Bi", "2a", 0.486, 0.9988, 0.8953], ["Au", "2a", 0.1318, 0.4917, 0.4926], ["Au", "2a", 0.351, 0.2193, 0.3097], ["O", "2a", 0.2589, 0.2623, 0.9938], ["O", "2a", 0.2631, 0.7389, 0.9888], ["Se", "2a", 0.0273, 0.5031, 0.2693], ["Se", "2a", 0.3542, 0.4261, 0.6892]], "relaxed_in": "r²SCAN", "starting_structure": "a calculated one from the Open Quantum Materials Database"}, "values": {"bulk_modulus_GPa": 19.7, "shear_modulus_GPa": 11.8, "young_modulus_GPa": 29.5, "poisson_ratio": 0.25, "elastically_stable": true, "elastic_constants_GPa": {"C11": 45.5, "C12": 14.8, "C13": 0.1, "C22": 63.6, "C23": 8.7, "C33": 59.3, "C44": 3.0, "C55": 6.2, "C66": 27.7, "C15": 5.3, "C25": 1.5, "C35": 10.6, "C46": -1.6}, "density_g_per_cm3": 9.2, "hydrostatic_bulk_modulus_GPa": 15.4, "bulk_modulus_bounds_GPa": [15.4, 24.0], "shear_modulus_bounds_GPa": [6.6, 17.0], "universal_anisotropy_index": 8.5, "bulk_over_shear_modulus": 1.67, "young_moduli_along_x_y_z_GPa": [35.5, 56.7, 37.8], "linear_compressibilities_along_x_y_z_per_TPa": [28.6, 6.84, 29.5], "longitudinal_sound_speed_km_per_s": 1.96, "transverse_sound_speed_km_per_s": 1.13, "mean_sound_speed_km_per_s": 1.26, "debye_temperature_K": 132, "minimum_lattice_thermal_conductivity_W_per_m_K": 0.29}, "ground_state": {"method": "r²SCAN", "program": "dft", "energy_above_hull_meV_per_atom": 78, "magnetic_order": "none"}, "notes_on_the_results": {"notes": ["The crystal is so anisotropic that its polycrystal's moduli are only a rough guide."]}, "run_times": {"this_property": ["r²SCAN relaxation in a fixed cell for the elastic constants, 9 runs (16 atoms, 60 k-points): from 21 s (5 steps) to 2.1 min (7 steps) on 16 vCPUs, summing to 9.5 min."]}}